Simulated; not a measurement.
{"formula": "PdAuSb4", "space_group": "P2_1/c", "property": "Mössbauer parameters", "of": {"nucleus": "197Au"}, "method": {"name": "r²SCAN", "program": "dft", "known_error": "Those of linear gold(I) were 11 to 38% too small, and those of square-planar gold(III) up to 1.9 mm/s off, most of all where the measured one is near zero."}, "notes": ["Spin–orbit coupling is left out, which can move the gradients at and beside Au and Sb. In our tests it moved some heavy elements' by next to nothing, and Bi's in Bi₂Se₃ by over half.", "The line was fitted to shifts from −1.47 to +2.45 mm/s, so one outside that range may be further off."], "values": {"sites": {"Au": {"isomer_shift_mm_per_s": null, "quadrupole_splitting_mm_per_s": -0.17, "Vzz_1e21_V_per_m2": -1.61, "asymmetry": 0.23, "Vzz_axis": "at 54° to its shortest bond (to Sb)"}}}, "structure": {"cell": {"a": 6.625, "b": 6.626, "c": 6.624, "beta": 90.25}, "sites": [["Pd", "2a", 0, 0, 0], ["Au", "2d", 0.5, 0, 0.5], ["Sb", "4e", 0.1168, 0.1287, 0.3716], ["Sb", "4e", 0.3681, 0.6206, 0.3795]], "relaxed_in": "r²SCAN", "starting_structure": "a calculated one from the Alexandria database"}, "ground_state": {"method": "r²SCAN", "program": "dft", "energy_above_hull_meV_per_atom": 0, "magnetic_order": "none"}, "notes_on_the_results": {"notes": ["The parameters are for atoms at rest. Velocities are for the γ ray of 77.3 keV. The splitting has the sign of eQVzz, for the ground level's tabulated quadrupole moment Q of +547 mb (Stone, IAEA, INDC(NDS)-0833, 2021).", "At Au the isomer shift comes out as +2.69 mm/s.", "At Au, a coarser mesh of k-points changes the quadrupole splitting by 0.03 mm/s.", "By Löwdin's projections in the DFT code, Au's d orbitals hold 9.53 electrons, and dxy + dx²−y² − (dxz + dyz)/2 − dz² is −0.03, with z along the axis of Vzz. These counts move charge from anions to cations, so they compare only between sites with like neighbours, and to about 0.03 electron. A positive imbalance makes Vzz more positive, but uneven p orbitals, which aren't counted, often outweigh it.", "The isomer shift is against a source in Pt, from the density at the nucleus by a straight line that is fitted to the measured shifts of 12 sites. It misses those by nearly a fifth of their range, so the shift isn't given as a value."]}, "run_times": {"this_property": ["r²SCAN single point with electric field gradients (12 atoms, 640 k-points): 22 s on 16 vCPUs (Intel Xeon).", "r²SCAN single point with electric field gradients on a coarser k-mesh as a check (12 atoms, 320 k-points): 1.8 min on 4 vCPUs (Intel Xeon).", "r²SCAN single point (12 atoms, 320 k-points): 26 s on 16 vCPUs (AMD EPYC).", "Together these used 20 vCPU-minutes."]}}